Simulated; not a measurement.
{"formula": "La2W2O9", "space_group": "P-1", "property": "point defect", "of": {"defect": "La on W's site", "site": ["W", "2i", 0.3435, 0.3543, 0.7971]}, "method": {"name": "r²SCAN supercell at one k-point, searched from several starting structures in PBEsol, relaxed in VASP, given its energies by single points in our DFT code, corrected for its size, and set against HSE06's band edges", "program": "VASP 6.6.1 for the supercells' structures, with our DFT code for their energies, our DFT code for the band edges and the permittivity, our DFT code for the search for higher spins, and pydefect 0.10.1 for the correction", "known_error": "This sort of defect wasn't checked systematically, but donors' levels deeper than 0.1 eV were 0.4 eV from measured ones on average, and anion vacancies' 0.6 eV; formation energies were 0.5 eV off for Schottky and Frenkel pairs, nearly all in halides, and a like calculation of neutral oxygen vacancies was 0.8 eV off. All those tests but the oxygen vacancies' had VASP's energies for the supercells, and not our DFT code's. For those energies the cells weren't relaxed again in our DFT code, which would usually change the energies only slightly."}, "notes": ["Where La has a partly filled d or f shell, its levels are less sure, since r²SCAN misplaces such a shell.", "The remaining notes are on the crystal's structure and ground state.", "In a wide-gap oxide of Ti, V, Nb, Ta, Mo or W, the gap in r²SCAN is typically 0 to 15% below the measured edge of absorption, by our tests."], "caution": "Some of these results are doubtful; see the notes after them.", "structure": {"cell": {"a": 7.048, "b": 7.292, "c": 7.304, "alpha": 70.42, "beta": 83.41, "gamma": 84.98}, "sites": [["La", "2i", 0.124, 0.4123, 0.2708], ["La", "2i", 0.3427, 0.8486, 0.742], ["W", "2i", 0.2219, 0.9385, 0.2711], ["W", "2i", 0.3435, 0.3543, 0.7971], ["O", "2i", 0.0091, 0.0955, 0.2288], ["O", "2i", 0.1581, 0.7459, 0.4909], ["O", "2i", 0.1545, 0.354, 0.65], ["O", "2i", 0.1818, 0.5282, 0.9038], ["O", "2i", 0.2275, 0.8181, 0.0887], ["O", "2i", 0.3127, 0.0899, 0.4166], ["O", "2i", 0.3564, 0.1973, 0.0544], ["O", "2i", 0.4786, 0.4649, 0.292], ["O", "2i", 0.4873, 0.1542, 0.7233]], "relaxed_in": "r²SCAN", "starting_structure": "a measured one from the Crystallography Open Database"}, "values": {"host_band_gap_eV": 4.49, "stable_charges": null, "transition_levels": [{"charges": "+3/+2", "above_valence_band_eV": 0.63, "below_conduction_band_eV": 3.86}, {"charges": "+2/+1", "above_valence_band_eV": 1.13, "below_conduction_band_eV": 3.36}, {"charges": "+1/0", "above_valence_band_eV": 1.74, "below_conduction_band_eV": 2.75}, {"charges": "0/-1", "above_valence_band_eV": null, "below_conduction_band_eV": null}, {"charges": "-1/-3", "above_valence_band_eV": null, "below_conduction_band_eV": null}], "formation_energy_with_fermi_level_at_valence_band_top_eV": {"+3": 1.69, "+2": 2.31, "+1": 3.44, "0": 5.18, "-1": null, "-2": 9.14, "-3": 10.86}, "formation_energy_with_fermi_level_in_mid_gap_eV": 4.13, "growth_for_these_energies": {"favours_the_defect": "most", "chemical_potentials_from_elements_at_0_K_eV": {"La": -8.11, "W": -6.65}, "in_equilibrium_with": ["O₂ gas at 1000 K and 1 bar", "solid La₂WO₆ from the Materials Project"]}, "opposite_growth": {"chemical_potentials_from_elements_at_0_K_eV": {"La": -5.6, "W": -0.06}, "in_equilibrium_with": ["solid WO₂ from the Materials Project", "solid W₁₈O₄₉ from the Materials Project"], "adds_to_formation_energy_eV": 4.09}, "unpaired_electrons": {"+3": 0, "+2": 1, "+1": 0, "0": 1, "-1": 2, "-3": 0}}, "ground_state": {"method": "r²SCAN", "program": "our DFT code", "energy_above_hull_meV_per_atom": 0, "magnetic_order": "none"}, "notes_on_the_results": {"notes": ["Charges from +3 to −3 were calculated, in a supercell of 78 atoms whose images lie 9.7 Å apart. There, at one mean-value k-point, away from Γ, VASP relaxed 23 defect structures with PBEsol, and then, with r²SCAN, the best at each charge that the defect held. A relaxation stops, often at its first step in the second functional, once it is predicted to gain under 4 meV more in the first or 8 meV in the second, and that gain is counted. One that runs out of steps may have up to 50 meV left. The size correction (after Kumagai and Oba) uses a static permittivity of 15 to 39 by axis. Of two sites it is on the one that is lowest at a charge of −3, by 0.32 eV in PBEsol. Its other charges were started only there, and on another site its levels may differ.", "Aligned by the mean electrostatic potential, HSE06's valence-band top lies 0.69 eV below r²SCAN's, and its conduction-band bottom 0.41 eV above r²SCAN's, whose gap is 3.39 eV with the supercell's settings. These values leave out spin–orbit coupling, which narrows the ground state's gap by 0.02 eV. Unless it is said below, a deep level stays put while those edges move, so its depth changes by that edge's shift.", "The formation energies and levels are from single points in our DFT code with r²SCAN, at the same k-point, on the structures that VASP relaxed: the perfect cell's and the defect's at charges of +3, +2, +1, 0, −1, −2 and −3. The elements' energies are our DFT code's too, as the chemical potentials are. The structures, the spins, the orbitals that decide which states count and the relaxation that follows a capture are VASP's. So are r²SCAN's own gap and band edges above, and the energy by which the perfect crystal traps a carrier, which therefore compares only roughly with the energies here.", "At a charge of −3, it has 5 O at 2.23 to 2.40 Å, where W had 5 O at 1.81 to 1.93 Å, and lies 0.4 Å off the site. At a charge of 0, with one unpaired electron and 86% of the atoms' spin on two O, it has 4 O at 2.20 to 2.46 Å, where W had 5 O at 1.81 to 1.93 Å (of which 1 O is now 2.72 Å away), and lies 0.7 Å off the site, and one O atom has moved 1.2 Å away from the defect's site. At a charge of +1, it has 4 O at 2.19 to 2.47 Å, where W had 5 O at 1.81 to 1.93 Å (of which 1 O is now 3.09 Å away), and lies 0.7 Å off the site, and one O atom has moved 1.2 Å away from the defect's site. At a charge of +2, with one unpaired electron and 77% of the atoms' spin on one O, it has 5 O at 2.25 to 2.70 Å, where W had 5 O at 1.81 to 1.93 Å (of which 1 O is now 3.04 Å away), and lies 0.8 Å off the site, and one O atom has moved 1.3 Å away from the defect's site. At a charge of +3, it has 9 O at 2.39 to 2.63 Å, where W had 5 O at 1.81 to 1.93 Å, and lies 1.8 Å off the site, and 2 O atoms have moved 1.4 to 1.6 Å off their sites.", "Where a closed shell's last filled and first empty orbitals lay close in energy and were at least partly localised, our DFT code relaxed it in r²SCAN both without spin and as a triplet. For the charge of −1, where they lay 0.14 eV apart, the triplet was then relaxed in VASP too, and there it lies 0.69 eV lower than the closed shell, and so takes its place. No state with opposed spins and no net moment was sought.", "The following capture's numbers are only for information, and aren't settled, since the energy of one of its two charges isn't. At a charge of −1 the defect can capture a hole from the valence-band top, which frees 2.35 eV. The atoms then move, and give 1.79 eV to phonons, so the emission peaks at 0.56 eV. Of that relaxation, 0.27 eV is the correction for the cell's size, mostly for the ions' polarisation beyond it. The motion and its forces are only those within the cell. By the forces that set off that motion, the phonons' mean energy is 16 meV, and so the Huang–Rhys factor is 111. That makes the band 0.40 eV wide at half its height in the cold, and 0.73 eV at 300 K. The two states' parabolas cross 0.04 eV up, which is the classical barrier to capture without light. Any error in HSE06's gap passes into these energies. This capture is at the level (0/−1), 2.35 eV above the valence-band top and 2.14 eV below the conduction-band bottom. That isn't among the levels above, since the state at a charge of −1 misses being stable by 0.46 eV where it comes nearest. In that state, with two unpaired electrons and 73% of the atoms' spin on three O, it has 5 O at 2.15 to 2.36 Å, where W had 5 O at 1.81 to 1.93 Å, and lies 0.5 Å off the site. Stiff modes rule the phonons' mean energy, so the Huang–Rhys factor is a lower bound. By these energies so much of what the capture frees goes to phonons that it would hardly give light, so its peak and width are only for information. In our tests in GaN, this method's emission peaks were 0.15 to 0.9 eV too low.", "The state at a charge of −1 came out unstable beside a stable one with an odd electron, from whose structure it wasn't started. So a lower form or spin of it may have been missed, and its energy and levels aren't settled.", "These numbers aren't settled, and are only for information. The charges that came out stable are +3, +2, +1, 0 and −3. With the Fermi level at the valence-band top, the formation energy came out at 7.53 eV at a charge of −1. Counted from the valence-band top, the runs put the level (0/−3) at 1.89 eV.", "O₂ is taken as no richer than at 1000 K and 1 bar, and all else is at 0 K. With the Fermi level less than 0.87 eV below the conduction-band bottom its energy is below zero, so it would form until it had pushed the Fermi level back.", "The level (+3/+2) lies inside r²SCAN's own valence band, and would leave the gap if it moved with that edge to HSE06's. By this method, the last hole at a charge of +3 is bound hardly more deeply, if at all, than one that traps itself in the perfect crystal, which gains 0.83 eV with its self-interaction avoided. So it may belong or pass to the host, and that charge may not be stable. Each charge's spin was chosen in PBEsol, unless a triplet was run as above, and at a k-point that splits degenerate levels, so a higher one may be the true one. This La has no valence electron left to give once the defect's charge is −3, so at +1 and +3 the further holes are on the host's atoms, some of which may have formed a new bond. Only the nearest neighbours are listed, so longer bonds may be left out. In such a compound of W, HSE06's gap may be too wide as well as too narrow, and the levels' depths err with it. The edges' error also passes into the formation energies of charged states, and of those with a shallow or localised carrier.", "Another form of this crystal is 4 meV per atom lower, so this one may be unstable to a distortion that this supercell can't hold."]}, "run_times": {"this_property": ["Our DFT code, r²SCAN single point, 9 runs: from 26 s (26 atoms, 36 k-points) to 1.7 min (78 atoms, 1 k-point, spin-polarised) on 4 vCPUs (Intel Xeon), summing to 7.5 min.", "Our DFT code, HSE06 single point with band energies (26 atoms, 3×3×3 k-mesh, bands at 1 k-point): 2.2 min on 16 vCPUs (AMD EPYC).", "Our DFT code, r²SCAN single point with band energies (26 atoms, 60 k-points, bands at 4 k-points): 65 s on 4 vCPUs (Intel Xeon Platinum 8259CL).", "Our DFT code, r²SCAN DFPT Γ-point phonons, permittivity and Born charges with their ground state (26 atoms, 36 k-points, further k-points of its own for the field's response): 6 s on one H100 GPU.", "pydefect, finite-size charge corrections, 29 runs: 2 to 4 s each on 4 vCPUs, summing to 83 s.", "Our DFT code, r²SCAN relaxation of a supercell's atoms, to compare its spins, 2 runs (78 atoms, 1 k-point): 2.6 min (3 steps) and 15 min (spin-polarised, 11 steps) on 4 vCPUs (Intel Xeon).", "Its runs, timed or not, include those on the perfect crystal, and any on an element, but not those behind its hull of competing phases."]}}